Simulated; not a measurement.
{"subject": "A step of wet etching: the Ge–Si bond of Ge(SiH₃)(OH)₂–SiH₃, attacked in water by two HF, with 3 further water molecules", "context": "The cluster is a free molecule that stands for one site of SiGe, with no lattice to hold it. The etchant is met in concentrated HF. Clusters and etchants are crossed systematically, so this needn't be a workable etch, and one step's rate isn't a film's etch rate.", "cluster_smiles": "[OH][Ge:1]([OH])([SiH3])[SiH3:2]", "etchant_smiles": "[FH:3].F", "numbered_atoms": "1 is the centre, 2 leaves it, and 3 or an atom like it attacks. Protons on N, O, S and halogens are free to move, so the names are of the starting forms.", "total_charge": 0, "method": {"search": "A learned potential (OrbMol-v2), with a correction for the solvent that we fitted to DFT, searched at random for the complexes, intermediates and saddles, with protons passing directly or by way of the other molecules. It kept only paths on which the named etchant breaks the named bond, though a water may bind the centre too, and which leave the cluster's other bonds whole. So an attack by another of the molecules, on another bond or on a capping group may be faster. Most of that search ran on a quicker network that we taught to copy the potential, which then refined the lowest. All structures are closed shells, so no path by way of radicals, or of the solid's own electrons and holes, was searched.", "structures_and_vibrations": "B3LYP-D4 in PySCF, in a C-PCM continuum of water with SMD's radii (but at least 2 Å for metals), then converged the lowest candidates, followed each saddle downhill to both its ends by relaxations in short steps, and gave the vibrations, by differences of its forces. Its basis is def2-SVP on H to F, and def2-TZVP on heavier atoms without the main groups' f functions, with diffuse functions on N, chalcogens and halogens. Every structure, vibration and energy here is from DFT or beyond. ", "energies": "Final energies are single points by PySCF, in the def2-TZVPD basis with density fitting, in SMD's continuum of water at 25 °C, with SMD18's radii for Br and I and at least 2 Å for each metal. Elements past Kr have def2's scalar-relativistic core potentials, and there is no other relativity, no spin–orbit coupling and no counterpoise correction. The second continuum is C-PCM, with 1.2 times the van der Waals radii (1.32 Å for H, and at least 2.4 Å for metals) and no surface tensions. The values in a vacuum are on the same structures. There most ions with two or more negative charges don't bind their last electrons, which only the basis holds in. CCSD(T) is a composite estimate of its basis limit in a vacuum, with ωB97M-V's solvation energy added: Hartree–Fock in quadruple zeta, MP2's correlation extrapolated from triple and quadruple zeta (both by PySCF), and Psi4's DLPNO-CCSD(T) less its local MP2 in triple zeta, with its normal cut-offs, but for a tight one on pairs and looser ones on triples. The bases are jun-cc-pV(n+d)Z for H, B to F and Al to Cl, cc-pwCVnZ for the d block, and aug-cc-pwCVnZ less its highest diffuse shell for the heavier p block, with core potentials from Cu on. The d block's outer cores and the heavier p block's d shells are correlated, and other cores are frozen. On 14 small reactions of ours, the local approximation was 0.014 eV (0.6% of their mean size) from canonical CCSD(T) on average, and at most 0.04 eV (3%), and bound every complex a little too weakly.", "charges_and_bond_orders": "Charges, Wiberg's bond orders (both in intrinsic atomic orbitals) and frontier levels are ωB97M-V's in SMD. Atoms are numbered by their lines in that point's own structure, and angles are in degrees.", "free_energies": "A free energy adds to each method's energy the zero-point and thermal terms of a rigid rotor and harmonic oscillator, with Grimme's free-rotor entropy for soft modes, at 1 mol/L. Each state is the lowest arrangement that was found for it, with no symmetry number or entropy of conformers, so values are for one bond. Changes of conformer and of hydrogen bonds, the moves of protons away from an intermediate's centre or within the reactants' and products' complexes, and a metal's uptake of water are all taken to be fast.", "barriers_and_rates": "The barrier is the largest rise in free energy along the path, from the separate reactants, their complex, or any intermediate that is reached before that rise's top. B3LYP-D4, with estimated thermal terms, judges which minima off the path are so reached. But where such a minimum seemed deep enough to raise the barrier, and its way in lay within about 30 kJ/mol of that top, ωB97M-V at 25 °C settles it for all methods. Every method's barrier is along the path that is lowest by ωB97M-V, which needn't be its own lowest. Rates are Eyring's, with no tunnelling or recrossing. The continuum is that of pure water at 25 °C at every temperature, which is a rough stand-in for a hot or concentrated bath, and its own entropy is counted in the energy. Bringing molecules together costs a gas's entropy here, so a barrier from the separate reactants probably grows too fast with temperature, by roughly 15 kJ/mol in 100 K, and these rates give no reliable activation energy."}, "known_errors": "These calculations missed their check against measurements, in every method. On 31 measured rates of molecules in water, ωB97M-V's barriers are 13 kJ/mol (17%) off on average, which is over a hundredfold in rate. It orders 49 of 53 clearly different pairs of molecules' rates rightly, but its differences are about as far off as the measured ones are large. Against 19 etch rates of Si, Ge and their compounds, each taken as one site's barrier, it's 27 kJ/mol (30%) off, and orders only 16 of 21 clear pairs rightly, so it doesn't predict selectivities. Its 22 activation energies are 30 kJ/mol (51%) too low on average. No molecule tested an oxidation, fluoride's attack on Si, or any bond of Si or Ge but Si–O, and nothing tested HfO₂, ZrO₂, a low-k film or any III–V compound but AlN. For bonds of Ge, ωB97M-V rightly makes SiGe slower than Si in TMAH, but with a barrier 40 kJ/mol (46%) too high. That of Ge in H₂O₂ is 57 (83%) too high, which wrongly makes it slower than Si there, though it really etches far faster. In our own tests, three new searches in place of the one, with an earlier and less thorough way of following them up, moved 102 barriers by 4 kJ/mol (6%) on average, 13 of them by over 10, and by at most 26. Converging and vibrating the structures again in a triple-zeta basis on every atom moved 21 smaller cases' barriers by 1.2 kJ/mol (1.4%) on average, and by at most 4. The forces leave out the grid's response. Adding it, on a finer grid, moved 34 structures' free energies by 0.3 kJ/mol on average (0.4% of a typical barrier), and by at most 3.", "separate_reactants": {"about": "The zero of every level is the cluster alone at 1 mol/L, and the etchant together with its waters at 1 mol/L, each in the continuum. That leaves out the coming together of HF and HF from a dilute bath, whose free energy is +4 kJ/mol by ωB97M-V at 1 mol/L, from three waters round each.", "cluster": {"centre": "Ge2", "centre's_charge": 0.85, "centre's_neighbours": [{"atoms": "Ge2–Si5", "group": "SiH₃, which leaves", "length_ang": 2.409, "bond_order": 0.93, "charge": 0.41}, {"atoms": "Ge2–O1", "group": "OH", "length_ang": 1.83, "bond_order": 0.74, "charge": -0.89, "hydrogen_bonds_accepted": 0, "angle_from_the_leaving_atom": 109}, {"atoms": "Ge2–O3", "group": "OH", "length_ang": 1.83, "bond_order": 0.74, "charge": -0.89, "hydrogen_bonds_accepted": 0, "angle_from_the_leaving_atom": 110}, {"atoms": "Ge2–Si4", "group": "SiH₃", "length_ang": 2.398, "bond_order": 0.96, "charge": 0.44, "angle_from_the_leaving_atom": 123}], "highest_filled_eV": -9.511, "lowest_empty_eV": 0.824}, "etchant_with_its_waters": {"molecules": "2 HF + 3 H₂O", "highest_filled_eV": -11.835}}, "mechanism": "direct: no adduct of the new group was found to lie on the path", "lowest_path_found": [{"point": "the reactants' complex", "molecules": "GeSi₂H₈O₂ + 2 HF + 3 H₂O", "free_energy_at_25_C_kJ_per_mol": {"ωB97M-V": 17.6, "PBE0-D3(BJ)": 14.3, "r²SCAN-D4": 10.0, "LC-ωPBE-D3(BJ)": 19.3, "ωB97M-V in C-PCM": 18.9}, "energy_without_thermal_terms_by_ωB97M-V_kJ_per_mol": -48.4, "centre": "Ge2", "centre's_charge": 0.81, "centre's_neighbours": [{"atoms": "Ge2–Si5", "group": "SiH₃, which leaves", "length_ang": 2.404, "bond_order": 0.95, "charge": 0.44}, {"atoms": "Ge2–O1", "group": "OH", "length_ang": 1.84, "bond_order": 0.73, "charge": -0.84, "hydrogen_bonds_accepted": 1, "angle_from_the_leaving_atom": 103}, {"atoms": "Ge2–O3", "group": "OH", "length_ang": 1.835, "bond_order": 0.74, "charge": -0.84, "hydrogen_bonds_accepted": 1, "angle_from_the_leaving_atom": 110}, {"atoms": "Ge2–Si4", "group": "SiH₃", "length_ang": 2.406, "bond_order": 0.95, "charge": 0.44, "angle_from_the_leaving_atom": 124}]}, {"point": "saddle 1", "what": "Between the two ends of its descents, Ge2–F6 forms and Ge2–Si5 breaks.", "unstable_mode_per_cm": "46i", "that_mode_mostly_changes": ["Ge2–Si5"], "free_energy_at_25_C_kJ_per_mol": {"ωB97M-V": 151.7, "PBE0-D3(BJ)": 148.6, "r²SCAN-D4": 142.7, "LC-ωPBE-D3(BJ)": 166.7, "ωB97M-V in C-PCM": 162.3}, "energy_without_thermal_terms_by_ωB97M-V_kJ_per_mol": 92.0, "centre": "Ge2", "centre's_charge": 1.34, "centre's_neighbours": [{"atoms": "Ge2–Si5", "group": "SiH₃, which leaves", "length_ang": 3.673, "bond_order": 0.08, "charge": -0.26}, {"atoms": "Ge2–O1", "group": "OH", "length_ang": 1.8, "bond_order": 0.74, "charge": -0.81, "hydrogen_bonds_accepted": 1, "angle_from_the_leaving_atom": 64}, {"atoms": "Ge2–O3", "group": "OH", "length_ang": 1.805, "bond_order": 0.73, "charge": -0.82, "hydrogen_bonds_accepted": 1, "angle_from_the_leaving_atom": 89}, {"atoms": "Ge2–Si4", "group": "SiH₃", "length_ang": 2.395, "bond_order": 0.91, "charge": 0.47, "angle_from_the_leaving_atom": 79}, {"atoms": "Ge2–F6", "group": "F", "length_ang": 1.806, "bond_order": 0.58, "charge": -0.57, "hydrogen_bonds_accepted": 1, "angle_from_the_leaving_atom": 161}]}, {"point": "intermediate 1", "what": "an intermediate with the bond broken and a new group on the centre", "molecules": "GeSiH₅O₂F + SiH₃⁻ + HF + H₃O⁺ + 2 H₂O", "free_energy_at_25_C_kJ_per_mol": {"ωB97M-V": 146.9, "PBE0-D3(BJ)": 142.4, "r²SCAN-D4": 137.6, "LC-ωPBE-D3(BJ)": 158.3, "ωB97M-V in C-PCM": 158.6}, "energy_without_thermal_terms_by_ωB97M-V_kJ_per_mol": 89.3, "centre": "Ge2", "centre's_charge": 1.38, "centre's_neighbours": [{"atoms": "Ge2–Si5", "group": "SiH₃, which leaves", "length_ang": 4.194, "bond_order": 0, "charge": -0.24}, {"atoms": "Ge2–O1", "group": "OH", "length_ang": 1.789, "bond_order": 0.76, "charge": -0.8, "hydrogen_bonds_accepted": 1, "angle_from_the_leaving_atom": 47}, {"atoms": "Ge2–O3", "group": "OH", "length_ang": 1.807, "bond_order": 0.73, "charge": -0.82, "hydrogen_bonds_accepted": 1, "angle_from_the_leaving_atom": 126}, {"atoms": "Ge2–Si4", "group": "SiH₃", "length_ang": 2.398, "bond_order": 0.91, "charge": 0.45, "angle_from_the_leaving_atom": 70}, {"atoms": "Ge2–F6", "group": "F", "length_ang": 1.785, "bond_order": 0.61, "charge": -0.58, "hydrogen_bonds_accepted": 0, "angle_from_the_leaving_atom": 124}]}, {"point": "saddle 2", "what": "Between the two ends of its descents, H11 moves from O1 to Si5 and H19 moves from F7 to O1.", "unstable_mode_per_cm": "794i", "that_mode_mostly_changes": ["Si5–H11", "O1–H11"], "free_energy_at_25_C_kJ_per_mol": {"ωB97M-V": 143.7, "PBE0-D3(BJ)": 136.5, "r²SCAN-D4": 127.0, "LC-ωPBE-D3(BJ)": 151.6, "ωB97M-V in C-PCM": 153.4}, "energy_without_thermal_terms_by_ωB97M-V_kJ_per_mol": 98.1, "note": "By ωB97M-V, with the thermal terms, it lies under a neighbouring minimum, and so is no barrier from that side.", "centre": "Ge2", "centre's_charge": 1.37, "centre's_neighbours": [{"atoms": "Ge2–Si5", "group": "SiH₃, which leaves", "length_ang": 4.18, "bond_order": 0, "charge": -0.1}, {"atoms": "Ge2–O1", "group": "OH", "length_ang": 1.771, "bond_order": 0.81, "charge": -0.83, "hydrogen_bonds_accepted": 1, "angle_from_the_leaving_atom": 42}, {"atoms": "Ge2–O3", "group": "OH", "length_ang": 1.813, "bond_order": 0.71, "charge": -0.82, "hydrogen_bonds_accepted": 1, "angle_from_the_leaving_atom": 127}, {"atoms": "Ge2–Si4", "group": "SiH₃", "length_ang": 2.396, "bond_order": 0.91, "charge": 0.44, "angle_from_the_leaving_atom": 75}, {"atoms": "Ge2–F6", "group": "F", "length_ang": 1.791, "bond_order": 0.6, "charge": -0.59, "hydrogen_bonds_accepted": 0, "angle_from_the_leaving_atom": 122}], "other_changing_bonds": [{"atoms": "O1–H11", "length_ang": 1.149, "bond_order": 0.47}, {"atoms": "O1–H19", "length_ang": 1.347, "bond_order": 0.3}, {"atoms": "Si5–H11", "length_ang": 1.952, "bond_order": 0.43}, {"atoms": "F7–H19", "length_ang": 1.042, "bond_order": 0.51}]}, {"point": "the products' complex", "molecules": "GeSiH₅O₂F + SiH₄ + HF + 3 H₂O", "free_energy_at_25_C_kJ_per_mol": {"ωB97M-V": -16.4, "PBE0-D3(BJ)": 3.2, "r²SCAN-D4": -11.2, "LC-ωPBE-D3(BJ)": -3.2, "ωB97M-V in C-PCM": -16.4}, "energy_without_thermal_terms_by_ωB97M-V_kJ_per_mol": -72.1, "centre": "Ge2", "centre's_charge": 1.36, "centre's_neighbours": [{"atoms": "Ge2–Si5", "group": "SiH₄, which leaves", "length_ang": 4.112, "bond_order": 0, "charge": 0.57}, {"atoms": "Ge2–O1", "group": "OH", "length_ang": 1.767, "bond_order": 0.85, "charge": -0.88, "hydrogen_bonds_accepted": 0}, {"atoms": "Ge2–O3", "group": "OH", "length_ang": 1.8, "bond_order": 0.74, "charge": -0.82, "hydrogen_bonds_accepted": 1}, {"atoms": "Ge2–Si4", "group": "SiH₃", "length_ang": 2.395, "bond_order": 0.92, "charge": 0.47}, {"atoms": "Ge2–F6", "group": "F", "length_ang": 1.811, "bond_order": 0.57, "charge": -0.57, "hydrogen_bonds_accepted": 1}]}], "barrier": {"at_25_C_kJ_per_mol": {"ωB97M-V": 151.7, "PBE0-D3(BJ)": 148.6, "r²SCAN-D4": 142.7, "LC-ωPBE-D3(BJ)": 166.7, "ωB97M-V in C-PCM": 162.3}, "range_over_the_methods_kJ_per_mol": 24.0, "that_range_as_percent_of_ωB97M-V's_barrier": 16, "by_ωB97M-V_it_runs": "from the separate reactants to saddle 1", "its_parts_by_ωB97M-V_kJ_per_mol": {"energy_in_a_vacuum": 97.9, "the_continuum": -5.9, "zero_point_energy": 3.0, "thermal_enthalpy": -2.5, "minus_T_times_entropy": 59.2}, "the_same_rise_by_the_structures'_B3LYP-D4_kJ_per_mol": 160.6}, "rates": [{"celsius": 25, "barrier_by_ωB97M-V_kJ_per_mol": 151.7, "log10_of_the_rate_per_second_with_1_mol_per_L_of_etchant_with_its_parts_together": {"ωB97M-V": -13.8, "PBE0-D3(BJ)": -13.2, "r²SCAN-D4": -12.2, "LC-ωPBE-D3(BJ)": -16.4, "ωB97M-V in C-PCM": -15.6}}, {"celsius": 80, "barrier_by_ωB97M-V_kJ_per_mol": 162.7, "log10_of_the_rate_per_second_with_1_mol_per_L_of_etchant_with_its_parts_together": {"ωB97M-V": -11.2, "PBE0-D3(BJ)": -10.8, "r²SCAN-D4": -9.9, "LC-ωPBE-D3(BJ)": -13.4, "ωB97M-V in C-PCM": -12.8}}], "another_path": {"mechanism": "associative: the centre takes a new group, and the bond breaks afterwards", "points": ["the reactants' complex", {"point": "saddle 3", "what": "Between the two ends of its descents, Ge2–F6 forms.", "unstable_mode_per_cm": "42i", "that_mode_mostly_changes": ["Ge2–F6"], "free_energy_at_25_C_kJ_per_mol": {"ωB97M-V": 50.4, "PBE0-D3(BJ)": 47.7, "r²SCAN-D4": 45.2, "LC-ωPBE-D3(BJ)": 48.5, "ωB97M-V in C-PCM": 59.2}, "energy_without_thermal_terms_by_ωB97M-V_kJ_per_mol": -13.1, "centre": "Ge2", "centre's_charge": 0.84, "centre's_neighbours": [{"atoms": "Ge2–Si5", "group": "SiH₃, which leaves", "length_ang": 2.411, "bond_order": 0.94, "charge": 0.42}, {"atoms": "Ge2–O1", "group": "OH", "length_ang": 1.85, "bond_order": 0.71, "charge": -0.81, "hydrogen_bonds_accepted": 1, "angle_from_the_leaving_atom": 103}, {"atoms": "Ge2–O3", "group": "OH", "length_ang": 1.834, "bond_order": 0.71, "charge": -0.86, "hydrogen_bonds_accepted": 1, "angle_from_the_leaving_atom": 109}, {"atoms": "Ge2–Si4", "group": "SiH₃", "length_ang": 2.406, "bond_order": 0.94, "charge": 0.45, "angle_from_the_leaving_atom": 123}, {"atoms": "Ge2–F6", "group": "F", "length_ang": 3.022, "bond_order": 0.03, "charge": -0.67, "hydrogen_bonds_accepted": 2, "angle_from_the_leaving_atom": 92}]}, {"point": "intermediate 2", "what": "an adduct", "molecules": "GeSi₂H₉O₂F₂⁻ + H₃O⁺ + 2 H₂O", "free_energy_at_25_C_kJ_per_mol": {"ωB97M-V": 37.0, "PBE0-D3(BJ)": 39.2, "r²SCAN-D4": 34.2, "LC-ωPBE-D3(BJ)": 38.2, "ωB97M-V in C-PCM": 42.6}, "energy_without_thermal_terms_by_ωB97M-V_kJ_per_mol": -24.2, "centre": "Ge2", "centre's_charge": 0.85, "centre's_neighbours": [{"atoms": "Ge2–Si5", "group": "SiH₃, which leaves", "length_ang": 2.392, "bond_order": 0.94, "charge": 0.43}, {"atoms": "Ge2–O1", "group": "OH", "length_ang": 1.888, "bond_order": 0.63, "charge": -0.82, "hydrogen_bonds_accepted": 1, "angle_from_the_leaving_atom": 101}, {"atoms": "Ge2–O3", "group": "OH", "length_ang": 1.845, "bond_order": 0.69, "charge": -0.84, "hydrogen_bonds_accepted": 1, "angle_from_the_leaving_atom": 111}, {"atoms": "Ge2–Si4", "group": "SiH₃", "length_ang": 2.394, "bond_order": 0.94, "charge": 0.44, "angle_from_the_leaving_atom": 125}, {"atoms": "Ge2–F6", "group": "F", "length_ang": 2.416, "bond_order": 0.14, "charge": -0.66, "hydrogen_bonds_accepted": 1, "angle_from_the_leaving_atom": 79}]}, {"point": "saddle 4", "what": "Between the two ends of its descents, Ge2–Si5 breaks and H24 moves from O9 to F7.", "unstable_mode_per_cm": "80i", "that_mode_mostly_changes": ["Ge2–Si5"], "free_energy_at_25_C_kJ_per_mol": {"ωB97M-V": 152.2, "PBE0-D3(BJ)": 147.7, "r²SCAN-D4": 142.2, "LC-ωPBE-D3(BJ)": 164.3, "ωB97M-V in C-PCM": 159.5}, "energy_without_thermal_terms_by_ωB97M-V_kJ_per_mol": 95.9, "centre": "Ge2", "centre's_charge": 1.33, "centre's_neighbours": [{"atoms": "Ge2–Si5", "group": "SiH₃, which leaves", "length_ang": 3.54, "bond_order": 0.11, "charge": -0.29}, {"atoms": "Ge2–O1", "group": "OH", "length_ang": 1.816, "bond_order": 0.71, "charge": -0.81, "hydrogen_bonds_accepted": 1, "angle_from_the_leaving_atom": 91}, {"atoms": "Ge2–O3", "group": "OH", "length_ang": 1.8, "bond_order": 0.74, "charge": -0.82, "hydrogen_bonds_accepted": 1, "angle_from_the_leaving_atom": 73}, {"atoms": "Ge2–Si4", "group": "SiH₃", "length_ang": 2.398, "bond_order": 0.91, "charge": 0.46, "angle_from_the_leaving_atom": 76}, {"atoms": "Ge2–F6", "group": "F", "length_ang": 1.794, "bond_order": 0.59, "charge": -0.6, "hydrogen_bonds_accepted": 0, "angle_from_the_leaving_atom": 167}], "other_changing_bonds": [{"atoms": "F7–H24", "length_ang": 1.082, "bond_order": 0.47}, {"atoms": "O9–H24", "length_ang": 1.282, "bond_order": 0.35}]}, "intermediate 1", "saddle 2", "the products' complex"], "barrier_at_25_C_kJ_per_mol": {"ωB97M-V": 152.2, "PBE0-D3(BJ)": 147.7, "r²SCAN-D4": 142.2, "LC-ωPBE-D3(BJ)": 164.3, "ωB97M-V in C-PCM": 159.5}}, "other_minima": [{"point": "intermediate 3", "what": "an adduct", "molecules": "GeSi₂H₉O₂F + HF + 3 H₂O", "free_energy_at_25_C_kJ_per_mol": {"ωB97M-V": 7.5, "PBE0-D3(BJ)": 15.2, "r²SCAN-D4": 8.3, "LC-ωPBE-D3(BJ)": 15.3, "ωB97M-V in C-PCM": 6.7}, "energy_without_thermal_terms_by_ωB97M-V_kJ_per_mol": -57.9, "centre": "Ge2", "centre's_charge": 0.88, "centre's_neighbours": [{"atoms": "Ge2–Si5", "group": "SiH₃, which leaves", "length_ang": 2.401, "bond_order": 0.94, "charge": 0.45}, {"atoms": "Ge2–O1", "group": "OH", "length_ang": 1.833, "bond_order": 0.71, "charge": -0.82, "hydrogen_bonds_accepted": 1, "angle_from_the_leaving_atom": 112}, {"atoms": "Ge2–O3", "group": "OH₂", "length_ang": 2.501, "bond_order": 0.17, "charge": -0.77, "hydrogen_bonds_accepted": 0, "angle_from_the_leaving_atom": 81}, {"atoms": "Ge2–Si4", "group": "SiH₃", "length_ang": 2.407, "bond_order": 0.94, "charge": 0.43, "angle_from_the_leaving_atom": 128}, {"atoms": "Ge2–F7", "group": "F", "length_ang": 1.873, "bond_order": 0.5, "charge": -0.61, "hydrogen_bonds_accepted": 1, "angle_from_the_leaving_atom": 101}]}], "net_reaction": {"about": "That bond's reaction with the neutral reagent, between separate molecules in the continuum with no explicit water, each at 1 mol/L but for water, which is pure. Against eight measured equilibria, ωB97M-V's net reactions are 28 kJ/mol (109%) too favourable for the four in which HF replaces a borate's OH, and 6 (47%) off on average for the rest. Against the NBS tables (Wagman et al., J. Phys. Chem. Ref. Data 11, Suppl. 2, 1982), ωB97M-V in SMD hydrates a lone HF 14 kJ/mol (43%) too weakly, and a water 4 kJ/mol (16%) too strongly, which by itself makes the side with HF too high.", "smiles": "F + [OH][Ge]([OH])([SiH3])[SiH3] >> [OH][Ge]([OH])([F])[SiH3] + [SiH4]", "free_energy_at_25_C_kJ_per_mol": {"ωB97M-V": -73.9, "PBE0-D3(BJ)": -56.6, "r²SCAN-D4": -72.8, "LC-ωPBE-D3(BJ)": -64.5, "CCSD(T)": -65.0, "ωB97M-V in C-PCM": -73.4}, "energy_without_thermal_terms_by_ωB97M-V_kJ_per_mol": -66.2}, "other_saddles_or_held_points": {"about": "These are the structures' own B3LYP-D4 energies, with no thermal terms, above the reactants' complex. None is on the paths above.", "list": [{"between": ["the reactants' complex", "intermediate 3"], "is_a_saddle": true, "energy_kJ_per_mol": 35.2, "changing_bonds_ang": ["O–Ge 1.96", "O–H 1.27", "Ge–F 2.26", "O–H 1.15"]}, {"between": ["intermediate 1", "a side reaction's product"], "is_a_saddle": true, "energy_kJ_per_mol": 158.5, "changing_bonds_ang": ["O–H 1.38", "Ge–Si 3.63", "F–H 1.03"]}, {"between": ["the products' complex", "a side reaction's product"], "is_a_saddle": true, "energy_kJ_per_mol": 161.3, "changing_bonds_ang": ["O–H 1.43", "Ge–Si 3.54", "Si–H 2.39", "F–H 1.01"]}, {"between": ["intermediate 3", "intermediate 1"], "is_a_saddle": true, "energy_kJ_per_mol": 169.5, "changing_bonds_ang": ["Ge–Si 3.70", "O–H 1.46", "O–H 1.05"]}]}, "starts_in_the_search": 8163, "series": ["Ge–SiH₃, with OH or SiH₃ on the centre, in which what changes is the number of SiH₃ groups on the centre", "Ge(SiH₃)–SiH₃, with H or OH on the centre, in which what changes is the number of OH groups on the centre", "Ge(SiH₃)–SiH₃, with OH or F on the centre, in which what changes is the number of F groups on the centre", "M(OH)₂ with two M′H₃ groups, one of which leaves, in which what changes is the elements M and M′", "Ge(SiH₃)(OH)₂–SiH₃ with each etchant"], "structures_ang": {"the separate cluster": ["O -0.869 -1.745 0.795", "Ge -0.064 -0.153 0.389", "O 0.074 0.758 1.970", "Si 2.197 -0.765 -0.128", "Si -1.464 1.079 -1.136", "H -1.830 -1.659 0.901", "H -0.764 1.171 2.234", "H 2.761 -1.532 1.010", "H 2.994 0.466 -0.354", "H 2.204 -1.599 -1.355", "H -0.835 2.392 -1.423", "H -1.609 0.303 -2.392", "H -2.795 1.282 -0.510"], "the reactants' complex": ["O 0.661 0.083 -1.480", "Ge -0.832 0.800 -0.678", "O -0.947 -0.072 0.933", "Si -2.808 0.065 -1.839", "Si -0.228 3.102 -0.343", "F -0.242 -2.505 -1.964", "F 2.275 -2.647 1.020", "O 2.505 -0.345 0.452", "O -0.374 -2.666 0.424", "O 1.162 0.844 2.530", "H 0.468 -0.816 -1.820", "H -0.313 -2.609 -0.929", "H -3.904 1.030 -1.574", "H -2.526 0.012 -3.294", "H -3.184 -1.277 -1.334", "H 1.078 3.154 0.360", "H -1.274 3.764 0.473", "H -0.122 3.763 -1.667", "H 1.877 -0.180 -0.306", "H -0.621 -1.739 0.697", "H 2.110 0.147 1.213", "H 2.398 -1.626 0.765", "H -0.265 0.248 1.567", "H 0.560 -2.771 0.719", "H 1.244 1.801 2.673", "H 1.302 0.442 3.403"], "saddle 1": ["O 0.774 0.634 -0.957", "Ge -0.849 1.100 -0.335", "O -1.019 0.180 1.208", "Si -2.732 1.253 -1.808", "Si -0.644 -2.105 -2.118", "F -0.396 2.726 0.307", "F 2.406 -1.697 1.889", "O 2.649 0.575 0.786", "O 0.152 -2.191 1.430", "O 1.663 2.468 2.204", "H 0.586 -0.219 -1.460", "H 0.052 -2.585 0.537", "H -3.448 2.510 -1.488", "H -2.181 1.267 -3.179", "H -3.565 0.065 -1.537", "H -0.424 -3.192 -1.057", "H -0.045 -2.869 -3.289", "H -2.108 -2.412 -2.390", "H 1.939 0.550 0.044", "H -0.320 -1.309 1.379", "H 2.328 1.320 1.419", "H 2.596 -0.313 1.269", "H -1.918 0.209 1.576", "H 1.345 -1.957 1.662", "H 0.924 2.743 1.623", "H 2.234 3.248 2.285"], "intermediate 1": ["O 0.591 1.266 0.368", "Ge -0.255 0.573 1.784", "O 0.764 -0.882 2.121", "Si -2.636 0.338 1.617", "Si -1.548 1.880 -1.985", "F 0.232 1.671 3.104", "F 2.955 1.212 -0.165", "O 1.198 -2.262 -0.052", "O -0.700 -1.402 -1.526", "O 3.376 -1.342 -1.013", "H -0.039 1.369 -0.443", "H 0.454 -1.411 2.876", "H -3.125 -0.032 2.964", "H -2.871 -0.730 0.624", "H -3.153 1.650 1.177", "H -1.182 2.056 -3.448", "H -2.980 1.401 -2.157", "H -1.832 3.330 -1.635", "H 1.972 1.230 0.071", "H 0.435 -1.919 -0.658", "H 1.069 -1.793 0.835", "H 2.092 -1.925 -0.443", "H -0.786 -0.415 -1.482", "H -1.553 -1.737 -1.206", "H 3.356 -0.401 -0.730", "H 4.165 -1.723 -0.596"], "saddle 2": ["O 0.481 1.226 0.340", "Ge -0.298 0.517 1.763", "O 0.726 -0.942 2.095", "Si -2.676 0.231 1.669", "Si -1.417 2.015 -1.975", "F 0.177 1.590 3.116", "F 2.816 1.288 -0.161", "O 1.257 -2.280 -0.067", "O -0.657 -1.440 -1.556", "O 3.388 -1.216 -0.968", "H -0.217 1.441 -0.547", "H 0.411 -1.478 2.842", "H -3.091 -0.437 2.923", "H -2.937 -0.608 0.480", "H -3.263 1.582 1.540", "H -1.803 1.186 -3.181", "H -2.782 2.467 -1.506", "H -0.917 3.272 -2.651", "H 1.802 1.258 0.077", "H 0.495 -1.963 -0.680", "H 1.085 -1.825 0.823", "H 2.139 -1.886 -0.436", "H -0.684 -0.461 -1.529", "H -1.516 -1.719 -1.198", "H 3.292 -0.276 -0.685", "H 4.189 -1.542 -0.528"], "the products' complex": ["O 0.349 1.137 -1.383", "Ge -1.060 1.049 -0.320", "O -0.973 -0.568 0.465", "Si -3.137 1.728 -1.299", "Si -0.829 -2.664 -2.071", "F -0.653 2.149 1.060", "F 1.710 -0.555 3.493", "O 2.636 0.525 -0.041", "O 1.419 -1.510 1.309", "O 1.934 1.922 2.184", "H -1.644 -1.482 -2.440", "H 1.997 -0.944 0.742", "H -4.182 1.470 -0.285", "H -3.010 3.168 -1.613", "H -3.326 0.906 -2.513", "H -0.807 -3.608 -3.220", "H -1.427 -3.349 -0.901", "H 0.559 -2.248 -1.765", "H 3.519 0.685 -0.408", "H 0.504 -1.251 1.026", "H 2.539 1.119 0.749", "H 1.208 0.899 -0.943", "H -1.781 -0.821 0.941", "H 1.579 -0.997 2.563", "H 1.857 1.151 2.782", "H 1.020 2.088 1.886"], "saddle 3": ["O -0.797 -1.751 0.296", "Ge -0.375 -0.137 1.097", "O 1.451 -0.288 1.182", "Si -1.257 -0.049 3.334", "Si -0.960 1.475 -0.598", "F 1.293 1.897 2.585", "F 1.138 3.868 1.396", "O 0.477 -2.080 -1.899", "O -0.900 -1.035 -3.833", "O 2.460 -0.621 -1.268", "H -0.719 -2.512 0.894", "H 1.718 0.502 1.716", "H -1.709 1.333 3.619", "H -0.200 -0.461 4.287", "H -2.413 -0.978 3.435", "H -1.892 0.836 -1.562", "H -1.622 2.641 0.033", "H 0.273 1.903 -1.300", "H 1.207 2.967 1.940", "H -0.074 -1.674 -2.654", "H -0.076 -2.015 -1.036", "H 1.304 -1.476 -1.731", "H -1.607 -0.463 -3.491", "H -1.355 -1.700 -4.375", "H 2.169 -0.411 -0.335", "H 2.467 0.230 -1.735"], "intermediate 2": ["O -0.758 -1.655 0.353", "Ge -0.183 -0.021 1.106", "O 1.616 -0.429 1.089", "Si -1.041 0.040 3.341", "Si -0.736 1.524 -0.633", "F 0.828 2.000 1.962", "F -0.080 4.044 2.602", "O 0.313 -2.221 -1.853", "O -1.182 -1.304 -3.777", "O 2.447 -0.876 -1.429", "H -0.700 -2.408 0.963", "H 2.070 0.329 1.496", "H -1.848 1.272 3.510", "H 0.099 0.043 4.290", "H -1.899 -1.144 3.608", "H -1.548 0.871 -1.694", "H -1.514 2.649 -0.059", "H 0.523 2.034 -1.229", "H 0.316 3.136 2.316", "H -0.250 -1.844 -2.609", "H -0.177 -2.028 -0.948", "H 1.186 -1.679 -1.792", "H -0.728 -1.269 -4.635", "H -1.447 -0.387 -3.595", "H 2.224 -0.647 -0.484", "H 2.470 -0.029 -1.901"], "saddle 4": ["O 0.785 -0.302 -1.695", "Ge -0.940 -0.442 -1.148", "O -0.946 -0.729 0.629", "Si -2.604 0.855 -2.288", "Si -0.777 2.727 0.421", "F -1.190 -2.163 -1.589", "F 2.372 -2.977 1.039", "O 2.668 -0.644 0.024", "O 0.135 -2.846 1.790", "O 1.882 1.051 1.732", "H 0.963 0.513 -2.196", "H -0.289 -2.049 1.355", "H -1.998 2.156 -2.637", "H -2.963 0.079 -3.498", "H -3.748 0.984 -1.363", "H -0.620 3.666 1.606", "H -2.251 2.973 0.148", "H -0.198 3.625 -0.658", "H 1.944 -0.550 -0.692", "H -0.384 -3.618 1.510", "H 2.387 0.025 0.771", "H 2.598 -1.573 0.405", "H -0.823 0.153 1.047", "H 1.344 -2.949 1.377", "H 1.035 1.389 1.337", "H 1.619 0.644 2.574"], "intermediate 3": ["O -1.234 -0.487 0.799", "Ge 0.188 0.642 1.050", "O -1.199 2.053 -0.480", "Si 1.874 0.614 -0.668", "Si -0.340 2.415 2.580", "F -0.070 -1.682 -2.739", "F 1.020 -0.587 2.191", "O -1.505 0.639 -2.764", "O 1.656 -3.000 1.028", "O -0.484 -2.623 -0.602", "H -1.998 -0.022 0.422", "H -0.797 2.900 -0.728", "H 2.366 -0.773 -0.838", "H 1.361 1.152 -1.946", "H 2.980 1.473 -0.172", "H 0.021 3.711 1.956", "H 0.425 2.229 3.838", "H -1.796 2.370 2.857", "H -0.998 -0.204 -2.766", "H -0.219 -2.125 -1.781", "H -1.322 1.559 -1.335", "H -2.425 0.379 -2.925", "H 1.527 -3.728 1.655", "H 1.488 -2.184 1.546", "H -0.858 -1.859 -0.080", "H 0.338 -2.864 -0.098"]}, "run_times": ["search by a learned potential (OrbMol-v2) plus a model of solvation (26 atoms): 856 s on 32 vCPUs (AMD EPYC).", "convergence of saddles, with the descents to their ends, by B3LYP-D4 in C-PCM water, in PySCF, 6 runs (26 atoms): 593 to 2,432 s each on 8 vCPUs (AMD EPYC, Intel Xeon).", "relaxation of the lowest candidates by B3LYP-D4 in C-PCM water, in PySCF, 8 runs (26 atoms): 47 to 566 s each on 8 vCPUs (AMD EPYC, Intel Xeon).", "vibrations by B3LYP-D4 in C-PCM water, in PySCF, 11 runs (13 to 26 atoms): 110 to 1,313 s each on 16 vCPUs (AMD EPYC, Intel Xeon).", "def2-TZVPD single points in PySCF, in four functionals in SMD water, and in ωB97M-V also in C-PCM and a vacuum, 18 runs (2 to 26 atoms): 11 to 1,144 s each on 4 vCPUs (AMD EPYC, Intel Xeon).", "search by a learned potential (OrbMol-v2) plus a model of solvation, 3 runs (13 atoms): 35 to 165 s each on 16 vCPUs (AMD EPYC).", "relaxation of the lowest candidates by B3LYP-D4 in C-PCM water, in PySCF, 6 runs (2 to 13 atoms): 12 to 132 s each on 4 vCPUs (AMD EPYC, Intel Xeon).", "vibrations by B3LYP-D4 in C-PCM water, in PySCF, 5 runs (2 to 13 atoms): 7 to 180 s each on 4 vCPUs (AMD EPYC).", "search by a learned potential (OrbMol-v2) plus a model of solvation, 3 runs (2 to 10 atoms): 11 to 65 s each on 4 vCPUs (AMD EPYC)."]}